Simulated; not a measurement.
{"formula": "Mg8Rh2Bi3", "space_group": "Cmmm", "property": "electric field gradients and quadrupole couplings", "method": {"name": "r²SCAN", "program": "dft", "known_error": "In our tests on 74 crystals, 83 quadrupole couplings of various elements lay typically 10% from the measured ones, and within 25% four times in five, though small ones can be far off."}, "notes": ["The gradients are for atoms at rest. Vzz is the tensor's principal value of largest size. A coupling is the size of eQVzz/h, for the isotope's tabulated quadrupole moment Q (Stone, IAEA, INDC(NDS)-0833, 2021, and for Bi arXiv:2503.19488). A site's number counts its element's sites in the structure's order. The gradients are calculated with harder PAW data than usual, which can change the gradients at elements other than Bi by about a tenth.", "Spin–orbit coupling is left out, which can move the gradients at and beside Bi. In our tests it moved some heavy elements' by next to nothing, and Bi's in Bi₂Se₃ by over half."], "caution": "Some of these results are doubtful; see the notes after them.", "structure": {"cell": {"a": 9.13, "b": 13.88, "c": 4.724}, "sites": [["Mg", "4i", 0, 0.1822, 0], ["Mg", "4i", 0, 0.3775, 0], ["Mg", "8q", 0.2128, 0.1483, 0.5], ["Rh", "4j", 0, 0.2878, 0.5], ["Bi", "2c", 0.5, 0, 0.5], ["Bi", "4g", 0.1773, 0, 0]], "relaxed_in": "r²SCAN", "starting_structure": "a calculated one from the Alexandria database"}, "values": {"sites": {"Mg1": {"Vzz_1e21_V_per_m2": 1.92, "asymmetry": 0.32, "isotope": "25Mg", "quadrupole_coupling_size_MHz": 9.26, "highest_NQR_line_MHz": 2.72}, "Mg2": {"Vzz_1e21_V_per_m2": 2.44, "asymmetry": 0.39, "isotope": "25Mg", "quadrupole_coupling_size_MHz": 11.8, "highest_NQR_line_MHz": 3.43}, "Mg3": {"Vzz_1e21_V_per_m2": 1.31, "asymmetry": 0.93, "isotope": "25Mg", "quadrupole_coupling_size_MHz": 6.31, "highest_NQR_line_MHz": 1.69}, "Rh": {"Vzz_1e21_V_per_m2": 1.76, "asymmetry": 0.27}, "Bi1": {"Vzz_1e21_V_per_m2": 46.8, "asymmetry": 0.35, "Vzz_axis": "along a", "isotope": "209Bi", "quadrupole_coupling_size_MHz": 478, "highest_NQR_line_MHz": 78.9}, "Bi2": {"Vzz_1e21_V_per_m2": 63.3, "asymmetry": 0.2, "Vzz_axis": "along a (towards a neighbouring Bi)", "isotope": "209Bi", "quadrupole_coupling_size_MHz": 646, "highest_NQR_line_MHz": 107}}}, "ground_state": {"method": "r²SCAN", "program": "dft", "energy_above_hull_meV_per_atom": 139, "magnetic_order": "none"}, "notes_on_the_results": {"notes": ["By Löwdin's projections, Bi1's p orbital along the axis of Vzz holds 1.27 electrons, and the two across it 1.46 each on average; Bi2's p orbital along the axis of Vzz holds 1.18 electrons, and the two across it 1.62 each on average. These counts move charge from anions to cations, so they compare only between sites with like neighbours, and to about 0.03 electron. In our tests such counts followed large changes of a gradient, but not always those of about 10%.", "At Mg1, Mg2, Mg3 and Rh, a coarser mesh of k-points may change the gradient by up to a quarter, or by 0.04 × 10²¹ V/m² where it is small.", "Where the asymmetry is near 1, Vzz's sign and axis say little."]}, "run_times": {"this_property": ["r²SCAN single point with electric field gradients, 2 runs (13 atoms, 800 eV cutoff): 16 s (288 k-points) and 58 s (672 k-points) on 16 vCPUs.", "r²SCAN single point (13 atoms, 288 k-points): 9 s on 16 vCPUs (AMD EPYC).", "Together these used 22 vCPU-minutes."]}}